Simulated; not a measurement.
{"formula": "HfTiN2", "space_group": "I4_1/amd", "property": "band gap", "method": {"name": "HSE06, without phonons or spin–orbit coupling", "program": "dft", "known_error": "In our tests HSE06 closed several narrow gaps, of up to 0.3 eV, and an optical one of 0.75 eV. A zero can also be false where the real crystal has a lower symmetry."}, "notes": ["The calculation keeps the crystal's symmetry, so it could miss a gap that needs orbitals or charges to order, or atoms to pair."], "values": {"band_gap_eV": 0.0}, "structure": {"origin_choice": 2, "cell": {"a": 4.407, "c": 8.779}, "sites": [["Hf", "4a", 0, 0.75, 0.125], ["Ti", "4b", 0, 0.25, 0.375], ["N", "8e", 0, 0.25, 0.1267]], "relaxed_in": "r²SCAN", "starting_structure": "a calculated one from the Alexandria database"}, "ground_state": {"method": "r²SCAN", "program": "dft", "energy_above_hull_meV_per_atom": 39, "band_gap_eV": 0.0, "band_gap_with_spin_orbit_eV": 0.0, "magnetic_order": "none"}, "run_times": {"this_property": ["HSE06 single point with band energies (8 atoms, 6×6×6 k-mesh, bands at 6 k-points): 85 s on 16 vCPUs (AMD EPYC).", "HSE06 single point (8 atoms, 6×6×6 k-mesh): 25 s on 16 vCPUs (AMD EPYC).", "Together these used 29 vCPU-minutes."]}}